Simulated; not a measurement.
{"formula": "MgZrIn2", "space_group": "P4/mmm", "property": "relaxed structure and formation energy", "method": {"name": "r²SCAN", "program": "dft", "known_error": "On alloys and other crystals with few anions or none in our tests, it missed measured formation enthalpies by 0.05 eV per atom and volumes by 1.5% on average. Its competing phases and elements may have used any of our builds. Put on one zero, their energies agreed within 0.13 meV per atom in nine of ten, but about one magnetic run in fifty ended in another state."}, "notes": ["A learned potential took the relaxation's first steps, and DFT finished it. No distortion of lower symmetry was looked for, except any that an order of spins or orbitals brings, so the crystal may be unstable against one.", "The hull is built from a list of measured and predicted phases of these elements, in the same method. Most of those were relaxed by a learned potential and then loosely by DFT, which in a few left the potential's cell as it was.", "In our tests the cohesive energies of 22 transition metals missed by 0.4 eV per atom on average, and a compound carries its elements' errors in proportion.", "The states at the Fermi level are averaged over about 0.1 eV.", "The formation energy is relative to hcp Mg, ω-Zr (lower in r²SCAN than its usual form) and tetragonal In.", "Our list of phases has no other structure of this formula, so none was compared."], "structure": {"cell": {"a": 4.457, "c": 4.319}, "sites": [["Mg", "1a", 0, 0, 0], ["Zr", "1c", 0.5, 0.5, 0], ["In", "2e", 0, 0.5, 0.5]], "relaxed_in": "r²SCAN", "before_relaxation": {"source": "a calculated one from the Alexandria database", "space_group": "P4/mmm", "cell": {"a": 4.487, "c": 4.319}, "sites": [["Mg", "1a", 0, 0, 0], ["Zr", "1c", 0.5, 0.5, 0], ["In", "2e", 0, 0.5, 0.5]]}}, "values": {"formation_energy_eV_per_atom": -0.374, "energy_above_hull_meV_per_atom": 0, "cohesive_energy_eV_per_atom": 3.42, "band_gap_eV": 0.0, "states_at_fermi_level_per_eV_per_atom": 0.3, "unenhanced_sommerfeld_coefficient_mJ_per_K2_per_mol_of_atoms": 0.71, "density_g_per_cm3": 6.68, "volume_Å3_per_atom": 21.45, "magnetic_order": "none", "dimensions_of_bonding": 3, "is_polar": false, "nearest_neighbours_Å": {"Mg–In": 3.1, "Zr–In": 3.1}, "neighbours": {"Mg": "8 In at 3.10 Å and 4 Zr at 3.15 Å [cuboctahedron]", "Zr": "8 In at 3.10 Å and 4 Mg at 3.15 Å [cuboctahedron]", "In": "4 Mg at 3.10 Å, 4 Zr at 3.10 Å and 4 In at 3.15 Å [cuboctahedron]"}, "lowest_mixture_of_other_formulas": [{"formula": "Mg3Zr2In3", "space_group": "Pmmm", "share_of_atoms": 0.4, "formation_energy_eV_per_atom": -0.338, "structure_is_by_analogy": true}, {"formula": "ZrIn2", "space_group": "I4_1/amd", "share_of_atoms": 0.3, "formation_energy_eV_per_atom": -0.4, "structure_is_from": "the Materials Project"}, {"formula": "Mg2ZrIn3", "space_group": "Cmmm", "share_of_atoms": 0.3, "formation_energy_eV_per_atom": -0.287, "structure_is_from": "Alexandria"}], "energy_above_that_mixture_meV_per_atom": -33}, "notes_on_the_results": {"notes": ["The relaxed crystal is itself among the listed phases, one from Alexandria.", "No lower state came from starting with parallel or opposed spins. The first, coarse run had moments, which died in the relaxation."]}, "run_times": {"relaxation_and_ground_state": ["The learned potential PET-MAD, first guess at the structure, which DFT may not use (4 atoms): 18 s on 4 vCPUs (AMD EPYC).", "r²SCAN single point, 11 runs: from 4 s (4 atoms, 360 k-points, light settings) to 11 s (8 atoms, 192 k-points, spin-polarised, light settings) on 4 vCPUs (AMD EPYC), summing to 81 s.", "r²SCAN relaxation, 2 runs (4 atoms, 432 k-points, spin-polarised, 5 steps): 14 to 16 s each on 4 vCPUs (AMD EPYC).", "r²SCAN relaxation (4 atoms, 2,420 k-points, 5 steps): 12 s on 16 vCPUs (AMD EPYC).", "r²SCAN single point with band energies (4 atoms, 500 k-points, bands at 249 k-points): 10 s on 4 vCPUs (AMD EPYC).", "Together these used 12 vCPU-minutes."]}}